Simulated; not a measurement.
{"formula": "MnAuTe4", "space_group": "C2/m", "property": "plasma frequency and Fermi velocity", "method": {"name": "r²SCAN+rVV10", "program": "The DFT code and BoltzTraP2 26.3.1", "known_error": "In our tests on 28 metals, its plasma frequencies missed the measured ones by 13% in the median and were mostly too high, most of all in the magnets Fe and FeSn, at 1.7 and 2.6 times the measured."}, "notes": ["BoltzTraP2 interpolated the bands from 2684 irreducible k-points. The sums over the Fermi surface are at 300 K, without spin–orbit coupling. The plasma frequency is Drude's, unscreened. All electrons are taken to have one mean free path λ, which isn't calculated. Correlations that make electrons heavier are left out.", "These are the figures of the magnetic order that is given, and can change much with that order.", "The remaining notes are on the crystal's structure and ground state.", "r²SCAN+rVV10 can give a metal moments that are too large, or that the real one lacks, and can choose the wrong order."], "caution": "The crystal's structure or ground state is in some doubt; see the notes after the results.", "structure": {"cell": {"a": 13.257, "b": 4.032, "c": 7.208, "beta": 123.71}, "sites": [["Mn", "2a", 0, 0, 0], ["Au", "2d", 0, 0.5, 0.5], ["Te", "4i", 0.1537, 0, 0.8475], ["Te", "4i", 0.3775, 0, 0.6944]], "relaxed_in": "r²SCAN+rVV10", "starting_structure": "a calculated one from the Alexandria database"}, "values": {"plasma_frequency_eV": 4.41, "rms_fermi_velocity_1e5_m_per_s": 7.17, "resistivity_times_mean_free_path_1e-16_ohm_m2": 19.5, "lowest_plasma_frequency_eV": 2.94, "highest_plasma_frequency_eV": 5.2, "resistivity_times_mean_free_path_along_best_axis_1e-16_ohm_m2": 14.6, "resistivity_times_mean_free_path_along_worst_axis_1e-16_ohm_m2": 37.6, "spin_polarisation_of_current_percent": 31}, "ground_state": {"method": "r²SCAN+rVV10", "program": "dft", "energy_above_hull_meV_per_atom": 31, "magnetic_order": "ferromagnetic", "kind_of_order_is_decided_in_this_method": false}, "notes_on_the_results": {"notes": ["The plasma frequency is 5.20 eV at 23° from the normal to the bc plane, 4.75 along b and 2.94 at 14° from [10−1], with a root mean square of 4.41.", "The resistivity times λ is 14.6 × 10⁻¹⁶ Ω m² at 23° from the normal to the bc plane, 17.0 along b and 37.6 at 14° from [10−1], with a harmonic mean of 19.5.", "The mean plasma frequency is 3.56 eV for the majority spin and 2.60 eV for the minority spin, which add in squares. In these sums the two spins have 0.27 and 0.12 states per eV and atom, with root-mean-square velocities of 6.97 and 7.59 × 10⁵ m/s. With one relaxation time, the current's spin polarisation is 31%, in favour of the majority spin.", "The remaining notes are on the crystal's structure and ground state.", "Another structure of this formula, one built by analogy with a form of AuCrTe₄, in space group P2/m, lies 18 meV per atom below the crystal.", "The magnetic order is undecided, since the lowest states are too close to rank with confidence."]}, "run_times": {"this_property": ["r²SCAN+rVV10 single point with band energies, 11 runs (6 atoms, 576 k-points, spin-polarised): from 17 s to 36 s (both of those: bands at 671 k-points) on 16 vCPUs (AMD EPYC), summing to 4.9 min.", "BoltzTraP2, band interpolation and Boltzmann transport, 4 runs (6 atoms): from 9 s (9 bands, 152 irreducible k-points) to 41 s (11 bands, 2,684 irreducible k-points) on 4 vCPUs (Intel Xeon), summing to 74 s.", "Together these used 83 vCPU-minutes."]}}